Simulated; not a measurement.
{"formula": "BaSr2Ge3O9", "space_group": "P-1", "property": "lattice thermal conductivity", "of": {"temperature_K": 600}, "method": {"name": "the phonons' Boltzmann equation with three-phonon, four-phonon and isotope scattering, and wave-like tunnelling between branches, on forces from r²SCAN", "program": "The DFT code, phono3py 4.13 and FourPhonon 1.3, with our own scripts for the force constants", "known_error": "In our test of r²SCAN near 300 K on 7 crystals with such strongly damped phonons, it was typically a factor of 1.4 from the measured value, and mostly too low."}, "notes": ["The crystal is taken as perfectly ordered, and any mixing of its elements on one kind of site, as in a solid solution, would usually lower the conductivity, and greatly if their masses differ widely.", "The conductivity is a mean over directions, for the perfect lattice as it is at 0 K, whether or not that survives to this temperature.", "The force constants were fitted to the forces in 142 randomly displaced supercells, with Born charges found by perturbation theory with r²SCAN.", "The strongest bonds set the cubic forces' share, which says little of a loosely held atom.", "The carriers' medians are weighted by the heat that each mode carries, and that of the free path needn't be the product of the other two. These medians follow whichever modes still carry the heat, so more scattering can raise them.", "Branches are counted from the lowest at each wavevector.", "The phonons' mesh has 245 wavevectors, and a listed mode's share of the heat is that of all its equivalent wavevectors together. The modes nearest Γ also stand for the longer waves that the mesh misses, so their shares, and those of the lowest frequencies, depend on the mesh. The four-phonon rates are sampled at random, so the lifetime and share of a mode that is scattered mostly that way can be far off.", "Tunnelling between branches is in the conductivity, and is left out of the shares of the heat and of the medians.", "An element's sites are numbered in the order in which the structure lists them.", "Wavevectors q are in the reciprocal axes of the conventional cell.", "The remaining notes are on the crystal's structure and ground state.", "The gap in r²SCAN is typically 20 to 30% too narrow, by our tests."], "caution": "Some of these results are doubtful; see the notes after them.", "structure": {"cell": {"a": 7.096, "b": 7.099, "c": 10.084, "alpha": 70.09, "beta": 82.9, "gamma": 76.97}, "sites": [["Ba", "2i", 0.0629, 0.1913, 0.1487], ["Sr", "2i", 0.2653, 0.7451, 0.4965], ["Sr", "2i", 0.433, 0.5642, 0.1699], ["Ge", "2i", 0.0951, 0.3472, 0.7849], ["Ge", "2i", 0.2284, 0.2225, 0.5169], ["Ge", "2i", 0.4412, 0.9821, 0.8024], ["O", "2i", 0.0323, 0.3049, 0.6322], ["O", "2i", 0.1002, 0.599, 0.1056], ["O", "2i", 0.1167, 0.1473, 0.4077], ["O", "2i", 0.2257, 0.0975, 0.884], ["O", "2i", 0.234, 0.5308, 0.7472], ["O", "2i", 0.3515, 0.9864, 0.6408], ["O", "2i", 0.3753, 0.3979, 0.4452], ["O", "2i", 0.3795, 0.8746, 0.239], ["O", "2i", 0.4765, 0.2624, 0.0906]], "relaxed_in": "r²SCAN", "starting_structure": "a calculated one from the Open Quantum Materials Database"}, "values": {"conductivity_W_per_m_K": 1.0, "conductivity_by_axis_W_per_m_K": {"a": 1.0, "b": 1.0, "c": 1.1}, "principal_conductivities_W_per_m_K": [0.91, 1.1, 1.1], "isotopically_pure_conductivity_W_per_m_K": 1.0, "conductivity_in_100_nm_grains_W_per_m_K": 0.95, "conductivity_by_axis_within_one_100_nm_grain_W_per_m_K": {"a": 0.93, "b": 0.93, "c": 0.97}, "frequency_below_which_heat_is_carried_in_100_nm_grains_cm-1": {"50%": 42, "90%": 295}, "percent_of_heat_by_the_lowest_three_branches_in_100_nm_grains": 57, "lattice_thermal_diffusivity_mm2_per_s": 0.42, "isochoric_heat_capacity_MJ_per_m3_K": 2.47, "heat_carriers": {"median_free_path_nm": 9.0, "median_speed_km_per_s": 2.2, "median_lifetime_ps": 3.7, "percent_of_heat_capacity_that_carries_half_the_heat": 0.41}, "frequency_below_which_heat_is_carried_cm-1": {"50%": 39, "90%": 210}, "percent_of_heat_by_frequency_cm-1": {"0 to 50": 61, "50 to 100": 20, "100 to 150": 7, "150 to 200": 2, "200 to 250": 1, "250 to 300": 1, "300 to 350": 2, "350 to 400": 2, "over 400": 4}, "percent_of_heat_by_branch": {"1": 22, "2": 28, "3": 13, "4": 3, "5": 4, "6": 2, "7 to 90": 29}, "modes_that_carry_the_most_heat": [{"branch": 2, "at": "q = (0, 1/7, 0)", "equivalent_wavevectors": 2, "frequency_cm-1": 21, "speed_km_per_s": 3.2, "lifetime_ps": 18, "percent_of_heat": 4.3}, {"branch": 2, "at": "q = (1/7, 0, 0)", "equivalent_wavevectors": 2, "frequency_cm-1": 19, "speed_km_per_s": 2.6, "lifetime_ps": 20, "percent_of_heat": 3.2}, {"branch": 2, "at": "q = (0, 0, 1/5)", "equivalent_wavevectors": 2, "frequency_cm-1": 17, "speed_km_per_s": 2.4, "lifetime_ps": 22, "percent_of_heat": 2.9}, {"branch": 1, "at": "q = (1/7, 0, 0)", "equivalent_wavevectors": 2, "frequency_cm-1": 15, "speed_km_per_s": 2.3, "lifetime_ps": 23, "percent_of_heat": 2.8}, {"branch": 3, "at": "q = (0, 1/7, 0)", "equivalent_wavevectors": 2, "frequency_cm-1": 35, "speed_km_per_s": 4.3, "lifetime_ps": 6.2, "percent_of_heat": 2.6}, {"branch": 3, "at": "q = (1/7, 0, 0)", "equivalent_wavevectors": 2, "frequency_cm-1": 34, "speed_km_per_s": 4.3, "lifetime_ps": 5.4, "percent_of_heat": 2.3}, {"branch": 2, "at": "q = (0, 1/7, 1/5)", "equivalent_wavevectors": 2, "frequency_cm-1": 25, "speed_km_per_s": 3.2, "lifetime_ps": 9.0, "percent_of_heat": 2.1}, {"branch": 1, "at": "q = (0, 1/7, 0)", "equivalent_wavevectors": 2, "frequency_cm-1": 19, "speed_km_per_s": 2.4, "lifetime_ps": 15, "percent_of_heat": 2.0}], "heat_capacity_weighted_anharmonic_linewidth_percent_of_frequency": 6.0, "cubic_forces_at_classical_thermal_displacements_percent_of_harmonic": 23, "four_phonon_percent_of_heat_carrying_phonons_scattering": 18, "tunnelling_percent_of_conductivity": 45}, "ground_state": {"method": "r²SCAN", "program": "dft", "energy_above_hull_meV_per_atom": 0, "magnetic_order": "none"}, "notes_on_the_results": {"notes": ["The direction of the lowest principal value lies 41° from a.", "The conductivity would be 14% higher without four-phonon scattering, and unchanged in the relaxation-time approximation.", "Our own correction for the longest sound waves, which phono3py's mesh samples poorly, gives 10% of the conductivity.", "The grains' walls are taken to scatter every phonon. The conductivity in grains includes 0.47 W/(m K) of tunnelling, which was calculated again with the walls' scattering added to the modes' widths. The values by axis within one grain include tunnelling.", "Tunnelling isn't calculated again for the mean values without four-phonon scattering and with one isotope of each element, but is held at 0.47 W/(m K).", "By the fitted force constants, the lowest optical mode at Γ is 48 cm⁻¹, moving the atoms mostly along a, with 82% of its kinetic energy on Ba; and the lowest mode of the waves that double the cell, at q = (0, 0, 1/2), is 30 cm⁻¹, moving the atoms mostly along a, with 31% of its kinetic energy on Ge (14% on Ge2 and 10% on Ge1), 27% on Sr (18% on Sr1), 23% on Ba and 19% on O. Under 40 cm⁻¹ the fit can be off by tens of cm⁻¹, and can hide a weak instability. A mode can be low because its atoms are heavy, so these shares needn't show which atom is held most loosely.", "At 600 K its phonons are strongly damped. Heat then also shifts their frequencies, which is left out, and can change the value by a third or more.", "A separate calculation of its harmonic spectrum, by frozen waves, found no imaginary mode at its own wavevectors."]}, "run_times": {"this_property": ["Drawing of randomly displaced supercells: 6 s on 4 vCPUs (Intel Xeon).", "r²SCAN single point, 146 runs: from 6 s (90 atoms, 2 k-points) to 1.9 min (150 atoms, 4 k-points) on 16 vCPUs, summing to 52 min.", "r²SCAN DFPT permittivity and Born charges with their ground state (30 atoms, 24 k-points, further k-points of its own for the field's response): 64 s on 16 vCPUs (Intel Xeon).", "phono3py and FourPhonon, phonon Boltzmann transport with three-phonon scattering and randomly sampled four-phonon processes, after a fit of force constants to given forces (30 atoms, 245 three-phonon q-points): 28 min on 32 vCPUs (AMD EPYC).", "Together these used 29 vCPU-hours."]}}